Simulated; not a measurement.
{"material": "amorphous B₅₆Al₂₃Na₂₁ oxide", "family": "silicate glasses and oxynitrides", "design": {"base": "B", "second": "Na", "second_percent": 21, "third": "Al", "third_percent": 23, "fourth": null, "fourth_percent": 0, "nitrogen": 0}, "nominal_atomic_percent": {"Al": 10.04, "B": 24.45, "Na": 9.17, "O": 56.33}, "method": "The learned potential PET-MAD-S 1.6 cooled 6 melts of about 101 atoms (starting temperature 3000 to 3400 K) at 83 to 93 K/ps, with its pressure corrected to DFT's, to 45% of their starting temperature, and then to 300 K in a few ps. r²SCAN+rVV10 then relaxed each glass's atoms and volume at 0 K. Springs kept the hot anions from pairing. So fast a quench leaves more disorder than a real glass has, and the composition may really crystallise or unmix. VASP then calculated the cells in r²SCAN+rVV10 at one k-point, without spin. A cell counts as relaxed if no force is over 0.15 eV/Å. A learned potential proposes how the ions follow a strain or a field, and directions in which it slides are pinned. That can leave one cell's modulus a fifth too high. The moduli are Voigt's averages, an upper bound. Neighbours are counted within 1.32 times the cation's usual distance to its three nearest anions, and their means are over the cations. The mean bond length averages each kind of bond's median. The formation energy is from the elements' crystals and molecules, whose runs had their own cutoff and k-meshes, with no correction. The electrons' responses are plain r²SCAN's. The spectrum is of independent electrons on a finer mesh, with the empty bands raised by HSE06's shift. Tauc's line is fitted where α is 30,000 to 200,000 per cm, and no gap is given where it ends well below the cells' lowest transitions. The index is at 633 nm, from ε∞ in a finite field, with that spectrum's dispersion.", "check_against_measurements": {"summary": "Against measurements on dense films and bulk glasses of oxides and oxynitrides, this method's mean error, and its root-mean-square error in a change, were: density 1% low and 5% (45 cases); Young's modulus 18% low and 21% (29 cases); index 1% high and 3% (34 cases); dielectric constant κ 3% low and 37% (76 cases); Tauc gap 13% low and 23% (31 cases, and 1 with no value). Over amorphous materials of all sorts, they were 1% high and 2% for 50 bond lengths, and 1% high and 13% for 53 coordination numbers. No formation energy or thermal conductivity was compared.", "properties": {"density": {"bar": "met", "least_change_taken_as_resolved": "12%"}, "Young's modulus": {"bar": "missed, with an error in a change of 21% (23% among films), against a bar of 11% and 64% for predicting no change", "least_change_taken_as_resolved": "26%"}, "refractive index": {"bar": "missed, with an error in a change of 4.1% among films, against a bar of 3.5% and 19% for predicting no change", "least_change_taken_as_resolved": "7%"}, "dielectric constant κ": {"bar": "missed, with an error in a change of 37% (45% among films), against a bar of 15% and 90% for predicting no change", "least_change_taken_as_resolved": "57%"}, "Tauc gap": {"bar": "missed, with an error in a change of 23%, against a bar of 9% and 39% for predicting no change", "least_change_taken_as_resolved": "26%"}, "mean bond length": {"bar": "missed, with an error in a change of 2.7% among films, against a bar of 2% and 22% for predicting no change", "least_change_taken_as_resolved": "4%"}, "mean coordination number": {"bar": "missed, with an error in a change of 13% (15% among films), against a bar of 10% and 69% for predicting no change", "least_change_taken_as_resolved": "17%"}}}, "density_g_per_cm3": {"mean": 2.114, "standard_error": 0.024, "cells": 6}, "youngs_modulus_gpa": {"mean": 35.775, "standard_error": 1.244, "cells": 5}, "refractive_index": {"mean": 1.48, "standard_error": 0.005, "cells": 4}, "static_dielectric_constant": {"mean": 5.224, "standard_error": 0.26, "cells": 4}, "tauc_gap_ev": {"mean": 6.962, "standard_error": 0.062, "cells": 4}, "mean_coordination": {"mean": 3.788, "standard_error": 0.043, "cells": 6}, "mean_bond_length_angstrom": {"mean": 1.788, "standard_error": 0.01, "cells": 6}, "formation_energy_ev_per_atom": {"mean": -2.671, "standard_error": 0.003, "cells": 6}, "reuss_lower_bound_on_youngs_modulus_gpa": 27.686, "neighbours": {"Al": {"O": {"number": 4.131, "median_distance_angstrom": 1.757}}, "B": {"O": {"number": 3.014, "median_distance_angstrom": 1.373}}, "Na": {"O": {"number": 5.491, "median_distance_angstrom": 2.426}}, "O": {"Al": {"number": 0.739, "median_distance_angstrom": 1.757}, "B": {"number": 1.308, "median_distance_angstrom": 1.373}, "Na": {"number": 0.886, "median_distance_angstrom": 2.426}}}, "spectrum": {"note": "Near and below the gap it includes the defect states that so fast a quench leaves.", "photon_energy_ev": [6.0, 6.5, 7.0, 7.5, 8.0, 8.5, 9.0, 9.5, 10.0], "epsilon_2": [0.001, 0.009, 0.033, 0.095, 0.213, 0.411, 0.807, 1.296, 1.919]}, "notes_on_the_results": {"remarks": ["Cell 4 gave no elastic constants. They came out unstable, which this method's noise can cause.", "HSE06's highest filled and lowest empty levels at Γ, which may be a defect's, lie 5.84, 6.29, 6.33, 5.93 eV apart in the cells. It puts the six levels on each side of the gap 1.12 eV further apart, on average, than r²SCAN does.", "Tauc's line is fitted to the cells' mean r²SCAN spectrum of independent electrons, raised by that much, where α is 30,000 to 200,000 cm⁻¹. α first reaches 10,000 cm⁻¹ at 7.10 eV and 100,000 cm⁻¹ at 8.55 eV.", "The cells' own indices are 1.484, 1.489, 1.483, 1.466, and those cells' mean density is 2.122 g/cm³."]}, "run_times": ["melt and quench on the learned potential PET-MAD-S 1.6 (with VASP's single points, to correct its pressure), 6 runs (100 to 101 atoms): 2,923 to 7,580 s each on 4 vCPUs (AMD EPYC, Intel Xeon).", "r²SCAN+rVV10 relaxation in VASP, 6 runs (100 to 101 atoms): 648 to 2,015 s each on 16 vCPUs (AMD EPYC, Intel Xeon).", "r²SCAN response to a field in VASP, 4 runs (100 to 101 atoms): 761 to 1,367 s each on 16 vCPUs (AMD EPYC, Intel Xeon).", "r²SCAN+rVV10 force constants in VASP, 4 runs (100 to 101 atoms): 742 to 1,120 s each on 16 vCPUs (AMD EPYC).", "r²SCAN+rVV10 elastic constants in VASP, 5 runs (100 to 101 atoms): 1,294 to 1,968 s each on 16 vCPUs (AMD EPYC, Intel Xeon).", "HSE06 levels in VASP, 4 runs (100 to 101 atoms): 113 to 189 s each on 16 vCPUs (AMD EPYC).", "r²SCAN optical spectrum in VASP, 4 runs (100 to 101 atoms): 393 to 718 s each on 16 vCPUs (AMD EPYC, Intel Xeon).", "r²SCAN response to a field in VASP (again, by damped steps, as the Born charges had missed their sum rule), 2 runs (101 atoms): 1,929 to 2,398 s each on 16 vCPUs (AMD EPYC).", "r²SCAN+rVV10 elastic constants in VASP, with no result: 1,851 s on 16 vCPUs (AMD EPYC)."]}